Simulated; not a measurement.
{"formula": "Mg8InGa2", "space_group": "P-1", "property": "electric field gradients and quadrupole couplings", "method": {"name": "r²SCAN", "program": "dft", "known_error": "In our tests on 74 crystals, 83 quadrupole couplings of various elements lay typically 10% from the measured ones, and within 25% four times in five, though small ones can be far off."}, "notes": ["The gradients are for atoms at rest. Vzz is the tensor's principal value of largest size. A coupling is the size of eQVzz/h, for the isotope's tabulated quadrupole moment Q (Stone, IAEA, INDC(NDS)-0833, 2021). A site's number counts its element's sites in the structure's order.", "Spin–orbit coupling is left out, which can move the gradients at and beside In. In our tests it moved some heavy elements' by next to nothing, and Bi's in Bi₂Se₃ by over half."], "caution": "Some of these results are doubtful; see the notes after them.", "values": {"sites": {"Mg1": {"Vzz_1e21_V_per_m2": -0.31, "asymmetry": 0.08, "isotope": "25Mg", "quadrupole_coupling_size_MHz": 1.51, "highest_NQR_line_MHz": 0.454}, "Mg2": {"Vzz_1e21_V_per_m2": -0.12, "asymmetry": 0.87, "isotope": "25Mg", "quadrupole_coupling_size_MHz": 0.562, "highest_NQR_line_MHz": 0.152}, "Mg3": {"Vzz_1e21_V_per_m2": 0.31, "asymmetry": 0.77, "isotope": "25Mg", "quadrupole_coupling_size_MHz": 1.48, "highest_NQR_line_MHz": 0.408}, "Mg4": {"Vzz_1e21_V_per_m2": 0.23, "asymmetry": 0.76, "isotope": "25Mg", "quadrupole_coupling_size_MHz": 1.11, "highest_NQR_line_MHz": 0.305}, "In": {"Vzz_1e21_V_per_m2": 9.03, "asymmetry": 0.32, "isotope": "115In", "quadrupole_coupling_size_MHz": 169, "highest_NQR_line_MHz": 27.9}, "Ga": {"Vzz_1e21_V_per_m2": 2.0, "asymmetry": 0.28, "Vzz_axis": "at 48° to its shortest bond (to Mg)", "isotope": "69Ga", "quadrupole_coupling_size_MHz": 8.28, "highest_NQR_line_MHz": 4.19}}}, "structure": {"cell": {"a": 5.32, "b": 5.355, "c": 8.292, "alpha": 91.51, "beta": 96.95, "gamma": 99.25}, "sites": [["Mg", "2i", 0.0866, 0.1751, 0.366], ["Mg", "2i", 0.2706, 0.5401, 0.0907], ["Mg", "2i", 0.3632, 0.7205, 0.4512], ["Mg", "2i", 0.4445, 0.9117, 0.814], ["In", "1a", 0, 0, 0], ["Ga", "2i", 0.1924, 0.3749, 0.7201]], "relaxed_in": "r²SCAN", "starting_structure": "a calculated one from the Alexandria database"}, "ground_state": {"method": "r²SCAN", "program": "dft", "energy_above_hull_meV_per_atom": 68, "magnetic_order": "none"}, "notes_on_the_results": {"notes": ["By Löwdin's projections, Ga's p orbital along the axis of Vzz holds 1.03 electrons, and the two across it 1.18 each on average. These counts move charge from anions to cations, so they compare only between sites with like neighbours, and to about 0.03 electron. In our tests an imbalance of under 0.2 electron followed the gradient poorly.", "At Mg1, Mg2, Mg3, Mg4 and In, a coarser mesh of k-points may change the gradient by up to a quarter, or by 0.04 × 10²¹ V/m² where it is small.", "Where the asymmetry is near 1, Vzz's sign and axis say little."]}, "run_times": {"this_property": ["r²SCAN single point with electric field gradients, 2 runs (11 atoms): 28 s (420 k-points) and 32 s (864 k-points) on 16 vCPUs (Intel Xeon).", "r²SCAN single point (11 atoms, 405 k-points): 22 s on 16 vCPUs (Intel Xeon).", "Together these used 22 vCPU-minutes."]}}